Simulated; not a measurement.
{"formula": "SrRhTeO6", "space_group": "P312", "property": "surface energy and band edges", "of": {"face": "(1 0 -1 0)", "terminations": ["half a plane of SrO2, with Rh at 1.51 Å beneath it as cut", "half a plane of SrO2, with Te at 1.48 Å beneath it as cut"]}, "method": {"name": "r²SCAN on a slab, with HSE06 for the band edges that are marked so", "program": "dft", "known_error": "Magnets with a gap are untested, and on ten faces of other crystals ionisation energies were on average 0.8 eV too low in r²SCAN and 0.4 eV off in HSE06, and up to 1.7 and 1.1 too low."}, "notes": ["The slab was started in the crystal's magnetic order, and no other was tried at the face.", "The band edges given are the crystal's own.", "The surface stress is rough: in our test on one face of a metal, it went from 0.8 to 1.9 N/m with the mesh and the thickness.", "The moments are sizes, for each element's outermost atoms, however deep those lie. Each is within a sphere whose radius is about 0.4 of its atom's shortest bond, so a change in that bond at the face changes the value by that alone.", "The cut leaves half of one plane on each side, and a face that ends in a whole plane can have very different values.", "The slab's two sides differ, so its energy and stress are their means, and any pair of numbers is in the order of the terminations.", "The slab's atoms weren't shaken in DFT, so any distortion that orders the orbitals at the face may have been missed. In our tests with a U on six faces whose ions have a choice of orbitals, shaking lowered two surface energies, by 12 and 23%.", "The slab is bare and stoichiometric. A learned potential (PET-OMat) chose its cut and starting positions, from which r²SCAN relaxed it, with its middle held. A reconstruction may have been missed.", "The values leave out spin–orbit coupling.", "The remaining notes are on the crystal's structure and ground state.", "The magnetic orders were compared without spin–orbit coupling, which is strong on Rh, and can change which is lowest.", "r²SCAN can choose the wrong magnetic order, or give one to a crystal that really has none."], "caution": "Some of these results are doubtful; see the notes after them.", "values": {"mean_surface_energy_J_per_m2": 1.23, "ionisation_energy_eV": [4.69, 4.9], "electron_affinity_eV": [4.37, 4.58], "ionisation_energy_hse06_eV": [6.19, 5.77], "electron_affinity_hse06_eV": [4.4, 3.97], "work_function_eV": [4.56, 4.77], "mean_tensile_surface_stress_averaged_over_directions_N_per_m": -0.3, "outer_atoms_move_out_from_slab_middle_A": [{"O": -0.11, "Sr": -0.35}, {"O": -0.02, "Sr": -0.17}], "moment_within_spheres_of_topmost_atoms_μB": [{"Rh": 0.58}, {"Rh": 0.36}], "their_moment_within_spheres_in_the_crystal_μB": [{"Rh": 0.51}, {"Rh": 0.51}]}, "structure": {"cell": {"a": 5.209, "c": 5.4}, "sites": [["Sr", "1a", 0, 0, 0], ["Rh", "1d", "1/3", "2/3", 0.5], ["Te", "1f", "2/3", "1/3", 0.5], ["O", "6l", 0.3778, 0.0073, 0.7012]], "relaxed_in": "r²SCAN", "starting_structure": "a calculated one, made by putting other elements into a structure from the Materials Project or the Crystallography Open Database and relaxing it with the learned potential PET-OMat", "slab": {"atoms": 90, "thickness_A": 22.7, "surface_cell": {"a": 5.18, "b": 10.8, "gamma": 90.5}}}, "ground_state": {"method": "r²SCAN", "program": "dft", "energy_above_hull_meV_per_atom": 9, "magnetic_order": "ferromagnetic", "kind_of_order_is_decided_in_this_method": false}, "notes_on_the_results": {"notes": ["The slab has no gap. That may be because its faces have states of their own or charge passes between them, but also because its d or f electrons have filled other orbitals than in the crystal, so all its values are doubtful.", "HSE06 was run on a mesh that is coarse for a slab with no gap, so its band edges are less sure.", "HSE06 changes the step in potential across the face by 0.4 eV, far more than usual, so its band edges are less sure.", "The surface stress isn't converged with thickness: a thinner slab gives 0.0 N/m.", "The cut breaks 7.1 Sr–O (2.51 to 2.56 Å), 3.6 Rh–O (1.94 to 2.02 Å) and 3.6 Te–O (1.93 to 1.97 Å) bonds per nm², for the two new faces together.", "Another cut of this face gives 1.25 J/m², as the mean of its two sides.", "The remaining notes are on the crystal's structure and ground state.", "The magnetic order is undecided, since the lowest states are too close to rank with confidence.", "A distortion to a lower symmetry strains the crystal by up to 1.4% and shifts atoms by up to 0.05 Å, which is averaged out in the structure that is given.", "Without a U, the gap in r²SCAN of a compound with moments on an open d shell can be several times too narrow."]}, "run_times": {"this_property": ["The learned potential PET-OMat, first guess at the structure, which DFT may not use (9 atoms): 10 s on 4 vCPUs (AMD EPYC).", "The learned potential PET-OMat, screening and relaxations of candidate slabs, 3 runs (at most 96 atoms): from 91 s (1 face) to 7.7 min (13 faces) on 16 vCPUs (AMD EPYC), summing to 11 min.", "r²SCAN single point, 24 runs (spin-polarised): from 18 s (9 atoms, 288 k-points) to 16 min (90 atoms, 55 k-points, cell with vacuum) on 16 vCPUs, summing to 89 min.", "r²SCAN single point (9 atoms, 240 k-points, spin-polarised): 49 s on 4 vCPUs (AMD EPYC).", "r²SCAN relaxation in a fixed cell, 11 runs (spin-polarised, cell with vacuum): from 54 s (27 atoms, 15 k-points, 7 steps) to 13 min (90 atoms, 28 k-points, 8 steps) on 16 vCPUs, summing to 40 min.", "HSE06 single point with band energies (9 atoms, 63 k-points, bands at 6 k-points, spin-polarised): 48 s on 16 vCPUs (Intel Xeon).", "r²SCAN single point with band energies, 2 runs (9 atoms, bands at 1 k-point, spin-polarised): 10 s (63 k-points) and 20 s (180 k-points) on 4 vCPUs (AMD EPYC).", "r²SCAN single point with band energies (54 atoms, 24 k-points, bands at 22 k-points, spin-polarised, cell with vacuum): 2.8 min on 16 vCPUs (Intel Xeon).", "HSE06 single point, 4 runs (spin-polarised, cell with vacuum): from 3.0 min (27 atoms, 12 k-points) to 7.3 min (54 atoms, 8 k-points) on 16 vCPUs, summing to 18 min.", "Together these used 43 vCPU-hours.", "These runs were for 4 cuts of its faces together."]}}